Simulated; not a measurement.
{"formula": "Hf3FeB7", "space_group": "Cmcm", "property": "electric field gradients and quadrupole couplings", "method": {"name": "r²SCAN", "program": "dft", "known_error": "In our tests on 74 crystals, none a known magnet or with a U, 83 quadrupole couplings lay typically 10% from the measured ones, but small ones can be far off, and in four salts with nearly degenerate d orbitals Fe's Mössbauer splittings were mostly 1.6 to 3 times too large."}, "notes": ["The gradients are for atoms at rest. Vzz is the tensor's principal value of largest size. A coupling is the size of eQVzz/h, for the isotope's tabulated quadrupole moment Q (Stone, IAEA, INDC(NDS)-0833, 2021). A site's number counts its element's sites in the structure's order.", "Spin–orbit coupling is left out, which can move the gradients at and beside Hf. In our tests it moved some heavy elements' by next to nothing, and Bi's in Bi₂Se₃ by over half.", "The gradients are those of the magnetic state, whose order, uneven filling of the orbitals or slight distortion can give a site a gradient or an asymmetry that the structure's symmetry forbids. Where it makes a site's atoms differ, the largest is given. An NQR line leaves out the hyperfine field of that order, which would split it.", "The remaining notes are on the crystal's structure and ground state.", "r²SCAN puts the magnetic metals Cr, Fe and Co too low in energy beside many of their compounds, so one that has been made can seem unstable, most of all where that element is among its competing phases.", "r²SCAN can give a metal moments that are too large, or that the real one lacks, and can choose the wrong order."], "caution": "Some of these results are doubtful; see the notes after them.", "structure": {"cell": {"a": 3.247, "b": 14.677, "c": 8.915}, "sites": [["Hf", "4c", 0, 0.2471, 0.25], ["Hf", "8f", 0, 0.1062, 0.5549], ["Fe", "4c", 0, 0.0488, 0.25], ["B", "4c", 0, 0.4419, 0.25], ["B", "8f", 0, 0.2735, 0.5331], ["B", "8f", 0, 0.3686, 0.6519], ["B", "8f", 0, 0.4835, 0.5938]], "relaxed_in": "r²SCAN", "starting_structure": "a calculated one from the Alexandria database"}, "values": {"sites": {"Hf1": {"Vzz_1e21_V_per_m2": -4.97, "asymmetry": 0.79, "isotope": "177Hf", "quadrupole_coupling_size_MHz": 405, "highest_NQR_line_MHz": 81.1}, "Hf2": {"Vzz_1e21_V_per_m2": -3.86, "asymmetry": 0.18, "isotope": "177Hf", "quadrupole_coupling_size_MHz": 315, "highest_NQR_line_MHz": 67.2}, "Fe": {"Vzz_1e21_V_per_m2": -1.34, "asymmetry": 0.25}, "B1": {"Vzz_1e21_V_per_m2": -0.46, "asymmetry": 0.31, "Vzz_axis": "along c", "isotope": "11B", "quadrupole_coupling_size_MHz": 0.448, "highest_NQR_line_MHz": 0.228}, "B2": {"Vzz_1e21_V_per_m2": -0.35, "asymmetry": 0.83, "Vzz_axis": "at 16° to its shortest bond (to B)", "isotope": "11B", "quadrupole_coupling_size_MHz": 0.344, "highest_NQR_line_MHz": 0.191}, "B3": {"Vzz_1e21_V_per_m2": 0.37, "asymmetry": 0.47, "Vzz_axis": "along a", "isotope": "11B", "quadrupole_coupling_size_MHz": 0.358, "highest_NQR_line_MHz": 0.186}, "B4": {"Vzz_1e21_V_per_m2": 0.21, "asymmetry": 0.94, "Vzz_axis": "along a", "isotope": "11B", "quadrupole_coupling_size_MHz": 0.204, "highest_NQR_line_MHz": 0.116}}}, "ground_state": {"method": "r²SCAN", "program": "dft", "energy_above_hull_meV_per_atom": 83, "magnetic_order": "antiferromagnetic"}, "notes_on_the_results": {"notes": ["By Löwdin's projections, B1's p orbital along the axis of Vzz holds 0.87 electrons, and the two across it 0.90 each on average; B2's p orbital along the axis of Vzz holds 0.87 electrons, and the two across it 0.87 each on average; B3's p orbital along the axis of Vzz holds 0.91 electrons, and the two across it 0.87 each on average. These counts move charge from anions to cations, so they compare only between sites with like neighbours, and to about 0.03 electron. In our tests an imbalance of under 0.2 electron followed the gradient poorly.", "At Hf1, Hf2 and Fe, a coarser mesh of k-points may change the gradient by up to a quarter, or by 0.04 × 10²¹ V/m² where it is small.", "Where the asymmetry is near 1, Vzz's sign and axis say little."]}, "run_times": {"this_property": ["r²SCAN single point with electric field gradients, 2 runs (44 atoms, spin-polarised): 10 min (120 k-points) and 11 min (224 k-points) on 16 vCPUs (Intel Xeon).", "r²SCAN single point (44 atoms, 224 k-points, spin-polarised): 8.0 min on 16 vCPUs (Intel Xeon).", "Together these used 7.9 vCPU-hours."]}}